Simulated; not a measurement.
{"formula": "Mg4GeSi", "space_group": "P4/mmm", "property": "Seebeck coefficient against doping and temperature", "of": {"carriers": "holes"}, "method": {"name": "Boltzmann equation at a constant relaxation time, on r²SCAN's bands with spin–orbit coupling", "program": "The DFT code and BoltzTraP2 26.3.1", "known_error": "In our tests on 18 doped crystals with gaps under 1 eV in r²SCAN, it missed 76 measured coefficients by 24 μV/K in the median, and nine in ten by under 100."}, "notes": ["BoltzTraP2 interpolated the bands from 399 k-points that symmetry leaves distinct, and misses further points near the edges by about 1 meV.", "Each mass is that of one parabolic band with as many holes and the same conductivity or Seebeck coefficient. Those are of the holes alone, and count the undoped crystal's own among them.", "The values without an axis are for grains of all orientations side by side.", "While one sign of carrier conducts, the coefficient depends on how the relaxation time changes with energy, and not on its length. The second set of values has scattering in proportion to the density of states, which in doped crystals missed measurements by more, nearly always falling short, and sometimes had the wrong sign.", "The highest power factor is sought among the dopings of 10¹⁷ to 10²¹ per cm³ that give the coefficient the carriers' own sign, and leave the Fermi level within 0.5 eV of the gap.", "Doping only moves the Fermi level in the static crystal's bands, which is crude at 10²¹ per cm³. Phonon drag and polarons are left out, and whether the crystal can be so doped or so heated isn't calculated."], "caution": "Some of these results are doubtful; see the notes after them.", "structure": {"cell": {"a": 4.491, "c": 6.352}, "sites": [["Mg", "4i", 0, 0.5, 0.2507], ["Ge", "1a", 0, 0, 0], ["Si", "1d", 0.5, 0.5, 0.5]], "relaxed_in": "r²SCAN", "starting_structure": "a calculated one from the Open Quantum Materials Database"}, "values": {"net_doping_per_cm3": [1e+18, 1e+19, 1e+20, 1e+21], "seebeck_coefficient_microvolt_per_K": {"300 K": [533, 342, 166, 47], "600 K": [93, 385, 249, 89], "900 K": [18, 142, 285, 125]}, "seebeck_coefficient_with_scattering_by_density_of_states_microvolt_per_K": {"300 K": [420, 254, 112, 30], "600 K": [-229, 96, 188, 59], "900 K": [-162, -132, 169, 85]}, "seebeck_coefficient_by_axis_microvolt_per_K": {"a": {"300 K": [534, 342, 167, 47], "600 K": [110, 390, 249, 90], "900 K": [21, 147, 286, 125]}, "c": {"300 K": [531, 340, 166, 47], "600 K": [63, 377, 248, 89], "900 K": [12, 133, 284, 124]}}, "conductivity_over_relaxation_time_1e18_per_ohm_m_s": {"300 K": [0.062, 0.62, 6.2, 61], "600 K": [0.3, 0.68, 6.2, 60], "900 K": [1.6, 1.7, 6.2, 58]}, "conductivity_over_relaxation_time_by_axis_1e18_per_ohm_m_s": {"a": {"300 K": [0.062, 0.62, 6.2, 61], "600 K": [0.29, 0.68, 6.2, 60], "900 K": [1.6, 1.7, 6.2, 59]}, "c": {"300 K": [0.063, 0.63, 6.3, 61], "600 K": [0.33, 0.69, 6.2, 60], "900 K": [1.7, 1.7, 6.2, 58]}}, "undoped_seebeck_coefficient_microvolt_per_K": {"300 K": -70, "600 K": -4, "900 K": 4}, "undoped_seebeck_coefficient_with_scattering_by_density_of_states_microvolt_per_K": {"300 K": -469, "600 K": -242, "900 K": -164}, "undoped_seebeck_coefficient_by_axis_microvolt_per_K": {"a": {"300 K": -23, "600 K": 11, "900 K": 7}, "c": {"300 K": -143, "600 K": -31, "900 K": -1}}, "undoped_conductivity_over_relaxation_time_1e18_per_ohm_m_s": {"300 K": 0.0055, "600 K": 0.31, "900 K": 1.6}, "undoped_conductivity_over_relaxation_time_by_axis_1e18_per_ohm_m_s": {"a": {"300 K": 0.005, "600 K": 0.29, "900 K": 1.6}, "c": {"300 K": 0.0065, "600 K": 0.34, "900 K": 1.7}}, "undoped_carriers_of_each_sign_per_cm3": {"300 K": 3.3e+16, "600 K": 2e+18, "900 K": 1.1e+19}, "fermi_level_below_the_valence_band_top_eV": {"300 K": [-0.08, -0.02, 0.06, 0.24], "600 K": [-0.19, -0.11, 0.02, 0.24], "900 K": [-0.22, -0.19, -0.04, 0.22]}, "conductivity_mass_in_electron_masses": {"300 K": [0.45, 0.45, 0.45, 0.46], "600 K": [0.45, 0.45, 0.46, 0.47], "900 K": [0.46, 0.46, 0.46, 0.48]}, "seebeck_mass_in_electron_masses": {"300 K": [1.4, 1.4, 1.5, 1.6], "600 K": [1.5, 1.5, 1.6, 1.6], "900 K": [1.6, 1.6, 1.6, 1.6]}, "highest_power_factor_over_relaxation_time_1e10_W_per_m_K2_s": {"300 K": 19, "600 K": 52, "900 K": 92}, "doping_at_that_power_factor_per_cm3": {"300 K": 2e+20, "600 K": 5e+20, "900 K": 8e+20}, "seebeck_coefficient_at_that_power_factor_microvolt_per_K": {"300 K": 118, "600 K": 133, "900 K": 140}, "gap_of_these_bands_eV": 0.29}, "ground_state": {"method": "r²SCAN", "program": "dft", "energy_above_hull_meV_per_atom": 0, "magnetic_order": "none"}, "notes_on_the_results": {"notes": ["The undoped crystal's own electrons and holes change the coefficient by 10 μV/K or more up to 10¹⁹ per cm³ at 600 K and up to 10²⁰ at 900 K, and the second set's often at heavier doping and lower temperature too. Those values hang on the gap, and on giving electrons and holes the same relaxation time. r²SCAN usually makes a gap too narrow. HSE06 gives these bands a gap of 0.39 eV.", "The bands have a gap of 0.29 eV, against a gap of 0.33 eV without spin–orbit coupling.", "Within 0.3 eV of their top, the valence bands have maxima at Γ (one valley, shared by 2 bands) and at Γ (one valley, 0.11 eV lower).", "The undoped values hang on the gap, and the coefficient above all on the assumption that electrons and holes have the same relaxation time. At 900 K the two sets disagree even in its sign, so the bands alone don't settle it. At 300 K they hold only for a perfect crystal, since a real one's defects can outnumber so few carriers.", "The remaining notes are on the crystal's structure and ground state.", "In r²SCAN, a gap as narrow as this crystal's is often half the real one, or less."]}, "run_times": {"this_property": ["r²SCAN+SOC single point with band energies, 4 runs (6 atoms, 150 k-points): from 6 s (bands at 40 k-points) to 9 s (bands at 206 k-points) on 16 vCPUs (AMD EPYC), summing to 30 s.", "BoltzTraP2, band interpolation and Boltzmann transport (6 atoms, 8 bands, 399 irreducible k-points): 15 s on 4 vCPUs (Intel Xeon).", "BoltzTraP2, band interpolation and search for valleys (6 atoms, 8 bands, 399 irreducible k-points): 20 s on 4 vCPUs (Intel Xeon).", "Together these used 10 vCPU-minutes."]}}